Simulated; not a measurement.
{"formula": "Sc3Fe7Ga2", "space_group": "R-3m", "property": "magnetic moments under pressure", "method": {"name": "r²SCAN, from cells of slightly less and more volume with the shape and atoms relaxed, at 0 K", "program": "dft", "known_error": "In our tests of r²SCAN on three strongly magnetic metals, the net moment's fall with pressure was within 12% of the measured one in two of them, but three times too small in YFe₂, and in 29 crystals whose d ln m/d ln V was 1 or more, another meta-GGA found no magnetic order in half, and typically differed by a factor of two in the rest."}, "notes": ["The remaining notes are on the crystal's structure and ground state.", "r²SCAN puts the magnetic metals Cr, Fe and Co too low in energy beside many of their compounds, so one that has been made can seem unstable, most of all where that element is among its competing phases.", "r²SCAN can give a metal moments that are too large, or that the real one lacks, and can choose the wrong order."], "structure": {"cell": {"a": 5.04, "c": 23.978}, "sites": [["Sc", "3a", 0, 0, 0], ["Sc", "6c", 0, 0, 0.1416], ["Fe", "3b", 0, 0, 0.5], ["Fe", "18h", 0.1665, 0.8335, 0.2488], ["Ga", "6c", 0, 0, 0.3328]], "relaxed_in": "r²SCAN", "starting_structure": "a guess, made by putting other elements into a known structure and scaling its cell"}, "values": {"log_moment_slope_with_log_volume": 1.07, "hydrostatic_bulk_modulus_GPa": 112}, "ground_state": {"method": "r²SCAN", "program": "dft", "energy_above_hull_meV_per_atom": 46, "magnetic_order": "ferrimagnetic"}, "notes_on_the_results": {"notes": ["With 2% less and more volume (steps of 0.02 in ln V), and the shape and atoms relaxed, in the same magnetic order, the pressure changes by +2.39 and −2.10 GPa, which is a bulk modulus of 112 GPa. Each 1% of volume changes a by 0.34% and c by 0.31%.", "The integral of the spin density's size, which is 1.87 μB per atom, changes by −2.10% when squeezed and by +2.17% when stretched, so d ln m/d ln V is 1.07. The net moment changes by −0.249 and +0.301 μB per formula unit."]}, "run_times": {"this_property": ["r²SCAN relaxation in a fixed cell, 5 runs (12 atoms, 500 k-points, spin-polarised): from 11 s (2 steps) to 37 s (3 steps) on 16 vCPUs, summing to 99 s."]}}